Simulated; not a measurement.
{"formula": "NaCaB5O6(OH)6·5H2O", "space_group": "P-1", "property": "spin–orbit splittings at the band edges", "method": {"name": "r²SCAN with spin–orbit coupling", "program": "dft", "known_error": "In our tests on 11 semiconductors with no atom heavier than tellurium, r²SCAN's split-off energies were typically 5% under the measured ones (in Carrier and Wei, arXiv:cond-mat/0403409), while its gaps are usually too narrow, and its spin splittings have had only one test against measurement (Sakano et al., arXiv:1205.3005)."}, "notes": ["The bands, and so the gap, were made self-consistent with spin–orbit coupling, with no atom moved.", "The crystal has an inversion, which with time reversal keeps every level twofold, so no band's spins are split.", "Coordinates of k are in the reciprocal axes of the conventional cell.", "The remaining notes are on the crystal's structure and ground state.", "The gap in r²SCAN+rVV10 is typically 20 to 30% too narrow, by our tests."], "structure": {"cell": {"a": 6.563, "b": 8.67, "c": 12.661, "alpha": 105.46, "beta": 90.37, "gamma": 108.47}, "sites": [["Na", "2i", 0.2472, 0.4759, 0.0006], ["Ca", "2i", 0.3014, 0.1427, 0.527], ["H", "2i", 0.0295, 0.7867, 0.5538], ["H", "2i", 0.0931, 0.5844, 0.8427], ["H", "2i", 0.0644, 0.0836, 0.7097], ["H", "2i", 0.0957, 0.0999, 0.919], ["H", "2i", 0.1255, 0.1452, 0.1085], ["H", "2i", 0.1158, 0.4009, 0.3254], ["H", "2i", 0.1289, 0.8226, 0.8168], ["H", "2i", 0.184, 0.4352, 0.6322], ["H", "2i", 0.2953, 0.0751, 0.7311], ["H", "2i", 0.3352, 0.1877, 0.9724], ["H", "2i", 0.2902, 0.5774, 0.4823], ["H", "2i", 0.3239, 0.8035, 0.0904], ["H", "2i", 0.3289, 0.7988, 0.9634], ["H", "2i", 0.4308, 0.5359, 0.6444], ["H", "2i", 0.3935, 0.3608, 0.8022], ["H", "2i", 0.4922, 0.4449, 0.1797], ["B", "2i", 0.1022, 0.6481, 0.2269], ["B", "2i", 0.2206, 0.7628, 0.4279], ["B", "2i", 0.2119, 0.1893, 0.2755], ["B", "2i", 0.3338, 0.9479, 0.2992], ["B", "2i", 0.4256, 0.8239, 0.7701], ["O", "2i", 0.0036, 0.4844, 0.8642], ["O", "2i", 0.0619, 0.1108, 0.1722], ["O", "2i", 0.0738, 0.8408, 0.4949], ["O", "2i", 0.093, 0.6241, 0.3296], ["O", "2i", 0.1474, 0.317, 0.3539], ["O", "2i", 0.1866, 0.1897, 0.9813], ["O", "2i", 0.2103, 0.7982, 0.2083], ["O", "2i", 0.2104, 0.0634, 0.3317], ["O", "2i", 0.2186, 0.148, 0.7133], ["O", "2i", 0.2385, 0.7617, 0.8165], ["O", "2i", 0.32, 0.4322, 0.6024], ["O", "2i", 0.3378, 0.6988, 0.4943], ["O", "2i", 0.3822, 0.8961, 0.3938], ["O", "2i", 0.3939, 0.7734, 0.0229], ["O", "2i", 0.4324, 0.2643, 0.2419], ["O", "2i", 0.4633, 0.9704, 0.7426], ["O", "2i", 0.4847, 0.4645, 0.8557]], "relaxed_in": "r²SCAN+rVV10", "starting_structure": "a measured one from the Crystallography Open Database"}, "values": {"r²SCAN_gap_without_the_coupling_eV": 5.93, "r²SCAN_gap_with_the_coupling_eV": 5.93, "valence_top_at": "zone-boundary point k = (0, 0.5, −0.5)", "conduction_bottom_at": "Γ", "valence_spin_splitting_meV": 0, "valence_spin_splitting_coefficient_α_eV_Å": 0, "conduction_spin_splitting_meV": 0, "conduction_spin_splitting_coefficient_α_eV_Å": 0}, "ground_state": {"method": "r²SCAN+rVV10", "program": "dft", "energy_above_hull_meV_per_atom": 0, "magnetic_order": "none"}, "notes_on_the_results": {"notes": ["Without the coupling, neither edge is a threefold level that lies clear of the other bands, so no split-off energy is given."]}, "run_times": {"this_property": ["r²SCAN single point, 2 runs (80 atoms): 10 s (18 k-points) and 30 s (64 k-points) on 16 vCPUs (AMD EPYC).", "r²SCAN single point with band energies, 2 runs (80 atoms, 18 k-points): 23 s (bands at 37 k-points) and 42 s (bands at 93 k-points) on 16 vCPUs (AMD EPYC).", "r²SCAN+SOC single point with band energies (80 atoms, 18 k-points, with a search for the band edges over many further k-points): 51 s on 16 vCPUs (AMD EPYC).", "Together these used 42 vCPU-minutes."]}}